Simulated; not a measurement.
{"material": "amorphous Y₀.₈Hf₀.₂O₁.₁₆N₀.₂₉ on GaN", "family": "amorphous insulators on GaN and silicon carbide", "design": {"channel": "GaN", "host": "Y", "guest": "Hf", "share": 0.2, "nitrogen": 0.2}, "what": "one periodic stack of amorphous Y₀.₈Hf₀.₂O₁.₁₆N₀.₂₉ and GaN(0001), with two interfaces", "formula": "Ga120Hf9Y34H18N134O57", "method": "Quenched from the melt with the learned potential PET-MAD, and partly relaxed in r²SCAN with the channel's inner planes held. The barriers use this stack's line-up, HSE06 edges for the channel, and dielectric-dependent PBE0 edges for the vibrating glass. The channel is two mirrored halves, whose backs are capped with hydrogen and face each other across a gap.", "check_against_measurements": {"summary": "Barriers for holes were compared with 18 photoemission values from three groups, mostly of simple oxides on GaN. A change of insulator within one group's values was 0.63 eV off, against 1.03 eV for predicting no change, but among the metal oxides alone it was hardly better than predicting no change. Barriers for electrons failed the same check (1.6 eV off, no better than no change), and oxynitrides, the interface's own dipole and the other properties are unchecked.", "properties": {"barrier for holes": {"bar": "missed, with an error in a change of 0.63 eV, where 0.5 was allowed and predicting no change gives 1.03", "least_change_taken_as_resolved": "0.65 eV"}}, "failed": {"barrier for electrons": "an error in a change of 1.63 eV, against a bar of 0.50 and 1.60 for predicting no change"}}, "known_limit": "Against 12 measured cases on GaN and SiC, ten of this method's conduction edges were within about 0.8 eV, as often high as low. MgO's was about 3 eV too low, and that of an oxide of Al and Ti 1.5 eV too high. So a change in the barrier for electrons between insulators was no better than predicting none.", "caveats": ["By our own rule, a cell is partly crystallised if its cations' strongest Bragg peak is over half a perfect crystal's. Glassy ones have 0.15 to 0.4 of it, and some lie between.", "The hybrid's gaps of these glasses can miss those of real films by about 2 eV either way. Silica's is 9.9 eV against a measured 8.9 (Afanas'ev and Stesmans, 2000), and MgO's barriers on GaN are 2.3 eV for holes and 0.1 for electrons, against a measured 1.2 and 2.8 (Supardan and colleagues, 2019)."], "quench_ps": 13.8, "partly_crystallised": false, "strongest_bragg_peak_of_the_cations": 0.216, "barriers_ev": {"electrons": 1.167, "holes": -0.067}, "r2scan_gap_at_one_k_point_ev": 0.996, "largest_force_left_ev_angstrom": 0.091, "structure_from_learned_potential": {"lattice_angstrom": [[9.567, 5.524, 0.0], [-9.567, 5.524, 0.0], [0.0, 0.0, 47.917]], "sites_fractional": [["Ga", 0.0004, 0.5025, 0.5832], ["Ga", 0.171, 0.8343, 0.5854], ["Ga", 0.994, 0.013, 0.5873], ["Ga", 0.1673, 0.3345, 0.586], ["Ga", 0.3292, 0.6611, 0.5871], ["Ga", 0.3286, 0.1617, 0.5911], ["Ga", 0.498, 0.4979, 0.5846], ["Ga", 0.6608, 0.8456, 0.5866], ["Ga", 0.5032, 0.0121, 0.5858], ["Ga", 0.6694, 0.3436, 0.5852], ["Ga", 0.8395, 0.6844, 0.5873], ["Ga", 0.8339, 0.1741, 0.576], ["N", 0.1682, 0.6678, 0.5716], ["N", 0.3346, 0.0042, 0.5725], ["N", 0.1666, 0.1685, 0.5732], ["N", 0.3327, 0.5006, 0.5719], ["N", 0.4931, 0.8371, 0.5732], ["N", 0.4959, 0.3296, 0.5728], ["N", 0.665, 0.6759, 0.5739], ["N", 0.8279, 0.003, 0.5713], ["N", 0.6679, 0.1753, 0.571], ["N", 0.8355, 0.5122, 0.5721], ["N", 0.0065, 0.8479, 0.5732], ["N", 0.0035, 0.3364, 0.5704], ["Ga", 0.168, 0.6678, 0.5312], ["Ga", 0.333, 0.0014, 0.532], ["Ga", 0.1677, 0.1664, 0.5325], ["Ga", 0.3334, 0.5004, 0.5314], ["Ga", 0.4984, 0.8333, 0.5321], ["Ga", 0.498, 0.3315, 0.5321], ["Ga", 0.6667, 0.6676, 0.5322], ["Ga", 0.8332, 0.9977, 0.5302], ["Ga", 0.664, 0.1673, 0.5299], ["Ga", 0.8333, 0.5021, 0.5315], ["Ga", 0.0012, 0.8353, 0.5322], ["Ga", 0.0032, 0.3357, 0.5297], ["N", 0.0, 0.5, 0.518], ["N", 0.1667, 0.8333, 0.518], ["N", 0.0, 0.0, 0.518], ["N", 0.1667, 0.3333, 0.518], ["N", 0.3333, 0.6667, 0.518], ["N", 0.3333, 0.1667, 0.518], ["N", 0.5, 0.5, 0.518], ["N", 0.6667, 0.8333, 0.518], ["N", 0.5, 0.0, 0.518], ["N", 0.6667, 0.3333, 0.518], ["N", 0.8333, 0.6667, 0.518], ["N", 0.8333, 0.1667, 0.518], ["Ga", 0.0, 0.5, 0.4771], ["Ga", 0.1667, 0.8333, 0.4771], ["Ga", 0.0, 0.0, 0.4771], ["Ga", 0.1667, 0.3333, 0.4771], ["Ga", 0.3333, 0.6667, 0.4771], ["Ga", 0.3333, 0.1667, 0.4771], ["Ga", 0.5, 0.5, 0.4771], ["Ga", 0.6667, 0.8333, 0.4771], ["Ga", 0.5, 0.0, 0.4771], ["Ga", 0.6667, 0.3333, 0.4771], ["Ga", 0.8333, 0.6667, 0.4771], ["Ga", 0.8333, 0.1667, 0.4771], ["N", 0.1667, 0.6667, 0.4638], ["N", 0.3333, 1.0, 0.4638], ["N", 0.1667, 0.1667, 0.4638], ["N", 0.3333, 0.5, 0.4638], ["N", 0.5, 0.8333, 0.4638], ["N", 0.5, 0.3333, 0.4638], ["N", 0.6667, 0.6667, 0.4638], ["N", 0.8333, 1.0, 0.4638], ["N", 0.6667, 0.1667, 0.4638], ["N", 0.8333, 0.5, 0.4638], ["N", 0.0, 0.8333, 0.4638], ["N", 1.0, 0.3333, 0.4638], ["Ga", 0.1667, 0.6667, 0.4229], ["Ga", 0.3333, 1.0, 0.4229], ["Ga", 0.1667, 0.1667, 0.4229], ["Ga", 0.3333, 0.5, 0.4229], ["Ga", 0.5, 0.8333, 0.4229], ["Ga", 0.5, 0.3333, 0.4229], ["Ga", 0.6667, 0.6667, 0.4229], ["Ga", 0.8333, 1.0, 0.4229], ["Ga", 0.6667, 0.1667, 0.4229], ["Ga", 0.8333, 0.5, 0.4229], ["Ga", 0.0, 0.8333, 0.4229], ["Ga", 1.0, 0.3333, 0.4229], ["N", 0.0, 0.5, 0.4096], ["N", 0.1667, 0.8333, 0.4096], ["N", 0.0, 0.0, 0.4096], ["N", 0.1667, 0.3333, 0.4096], ["N", 0.3333, 0.6667, 0.4096], ["N", 0.3333, 0.1667, 0.4096], ["N", 0.5, 0.5, 0.4096], ["N", 0.6667, 0.8333, 0.4096], ["N", 0.5, 0.0, 0.4096], ["N", 0.6667, 0.3333, 0.4096], ["N", 0.8333, 0.6667, 0.4096], ["N", 0.8333, 0.1667, 0.4096], ["Ga", 0.0, 0.5, 0.3687], ["Ga", 0.1667, 0.8333, 0.3687], ["Ga", 0.0, 0.0, 0.3687], ["Ga", 0.1667, 0.3333, 0.3687], ["Ga", 0.3333, 0.6667, 0.3687], ["Ga", 0.3333, 0.1667, 0.3687], ["Ga", 0.5, 0.5, 0.3687], ["Ga", 0.6667, 0.8333, 0.3687], ["Ga", 0.5, 0.0, 0.3687], ["Ga", 0.6667, 0.3333, 0.3687], ["Ga", 0.8333, 0.6667, 0.3687], ["Ga", 0.8333, 0.1667, 0.3687], ["N", 0.1667, 0.6667, 0.3554], ["N", 0.3333, 1.0, 0.3554], ["N", 0.1667, 0.1667, 0.3554], ["N", 0.3333, 0.5, 0.3554], ["N", 0.5, 0.8333, 0.3554], ["N", 0.5, 0.3333, 0.3554], ["N", 0.6667, 0.6667, 0.3554], ["N", 0.8333, 1.0, 0.3554], ["N", 0.6667, 0.1667, 0.3554], ["N", 0.8333, 0.5, 0.3554], ["N", 0.0, 0.8333, 0.3554], ["N", 1.0, 0.3333, 0.3554], ["H", 0.3333, 1.0, 0.3341], ["H", 0.1667, 0.1667, 0.3341], ["H", 0.3333, 0.5, 0.3341], ["H", 0.5, 0.8333, 0.3341], ["H", 0.6667, 0.6667, 0.3341], ["H", 0.6667, 0.1667, 0.3341], ["H", 0.8333, 0.5, 0.3341], ["H", 0.0, 0.8333, 0.3341], ["H", 1.0, 0.3333, 0.3341], ["Ga", 0.9963, 0.4863, 0.0031], ["Ga", 0.186, 0.8237, 0.9972], ["Ga", 0.0019, 0.014, 0.0002], ["Ga", 0.1477, 0.3121, 0.9984], ["Ga", 0.3202, 0.6739, 0.9973], ["Ga", 0.3387, 0.1631, 0.008], ["Ga", 0.4988, 0.5012, 0.0059], ["Ga", 0.6701, 0.833, 0.9975], ["Ga", 0.5139, 0.0036, 0.9956], ["Ga", 0.6788, 0.3422, 0.9989], ["Ga", 0.85, 0.6744, 0.9978], ["Ga", 0.8522, 0.1614, 0.9997], ["N", 0.1575, 0.6565, 0.0165], ["N", 0.3446, 0.9986, 0.0119], ["N", 0.1762, 0.1678, 0.015], ["N", 0.3248, 0.4962, 0.0078], ["N", 0.4999, 0.831, 0.0116], ["N", 0.5041, 0.3344, 0.0136], ["N", 0.6722, 0.6644, 0.0119], ["N", 0.8293, 0.9897, 0.0158], ["N", 0.6798, 0.1713, 0.0106], ["N", 0.8377, 0.5056, 0.014], ["N", 0.0174, 0.8458, 0.0102], ["N", 0.0024, 0.3276, 0.0168], ["Ga", 0.1654, 0.6656, 0.0555], ["Ga", 0.3345, 0.9962, 0.0543], ["Ga", 0.1656, 0.1666, 0.0556], ["Ga", 0.3295, 0.5001, 0.0536], ["Ga", 0.5007, 0.8335, 0.0527], ["Ga", 0.5025, 0.334, 0.0557], ["Ga", 0.6705, 0.6697, 0.0539], ["Ga", 0.8322, 0.9989, 0.0551], ["Ga", 0.6689, 0.1667, 0.0526], ["Ga", 0.8342, 0.5015, 0.0543], ["Ga", 0.0032, 0.8354, 0.0526], ["Ga", 0.9994, 0.3326, 0.0559], ["N", 0.0, 0.5, 0.0676], ["N", 0.1667, 0.8333, 0.0676], ["N", 0.0, 0.0, 0.0676], ["N", 0.1667, 0.3333, 0.0676], ["N", 0.3333, 0.6667, 0.0676], ["N", 0.3333, 0.1667, 0.0676], ["N", 0.5, 0.5, 0.0676], ["N", 0.6667, 0.8333, 0.0676], ["N", 0.5, 0.0, 0.0676], ["N", 0.6667, 0.3333, 0.0676], ["N", 0.8333, 0.6667, 0.0676], ["N", 0.8333, 0.1667, 0.0676], ["Ga", 0.0, 0.5, 0.1084], ["Ga", 0.1667, 0.8333, 0.1084], ["Ga", 0.0, 0.0, 0.1084], ["Ga", 0.1667, 0.3333, 0.1084], ["Ga", 0.3333, 0.6667, 0.1084], ["Ga", 0.3333, 0.1667, 0.1084], ["Ga", 0.5, 0.5, 0.1084], ["Ga", 0.6667, 0.8333, 0.1084], ["Ga", 0.5, 0.0, 0.1084], ["Ga", 0.6667, 0.3333, 0.1084], ["Ga", 0.8333, 0.6667, 0.1084], ["Ga", 0.8333, 0.1667, 0.1084], ["N", 0.1667, 0.6667, 0.1218], ["N", 0.3333, 1.0, 0.1218], ["N", 0.1667, 0.1667, 0.1218], ["N", 0.3333, 0.5, 0.1218], ["N", 0.5, 0.8333, 0.1218], ["N", 0.5, 0.3333, 0.1218], ["N", 0.6667, 0.6667, 0.1218], ["N", 0.8333, 1.0, 0.1218], ["N", 0.6667, 0.1667, 0.1218], ["N", 0.8333, 0.5, 0.1218], ["N", 0.0, 0.8333, 0.1218], ["N", 1.0, 0.3333, 0.1218], ["Ga", 0.1667, 0.6667, 0.1626], ["Ga", 0.3333, 1.0, 0.1626], ["Ga", 0.1667, 0.1667, 0.1626], ["Ga", 0.3333, 0.5, 0.1626], ["Ga", 0.5, 0.8333, 0.1626], ["Ga", 0.5, 0.3333, 0.1626], ["Ga", 0.6667, 0.6667, 0.1626], ["Ga", 0.8333, 1.0, 0.1626], ["Ga", 0.6667, 0.1667, 0.1626], ["Ga", 0.8333, 0.5, 0.1626], ["Ga", 0.0, 0.8333, 0.1626], ["Ga", 1.0, 0.3333, 0.1626], ["N", 0.0, 0.5, 0.176], ["N", 0.1667, 0.8333, 0.176], ["N", 0.0, 0.0, 0.176], ["N", 0.1667, 0.3333, 0.176], ["N", 0.3333, 0.6667, 0.176], ["N", 0.3333, 0.1667, 0.176], ["N", 0.5, 0.5, 0.176], ["N", 0.6667, 0.8333, 0.176], ["N", 0.5, 0.0, 0.176], ["N", 0.6667, 0.3333, 0.176], ["N", 0.8333, 0.6667, 0.176], ["N", 0.8333, 0.1667, 0.176], ["Ga", 0.0, 0.5, 0.2168], ["Ga", 0.1667, 0.8333, 0.2168], ["Ga", 0.0, 0.0, 0.2168], ["Ga", 0.1667, 0.3333, 0.2168], ["Ga", 0.3333, 0.6667, 0.2168], ["Ga", 0.3333, 0.1667, 0.2168], ["Ga", 0.5, 0.5, 0.2168], ["Ga", 0.6667, 0.8333, 0.2168], ["Ga", 0.5, 0.0, 0.2168], ["Ga", 0.6667, 0.3333, 0.2168], ["Ga", 0.8333, 0.6667, 0.2168], ["Ga", 0.8333, 0.1667, 0.2168], ["N", 0.1667, 0.6667, 0.2302], ["N", 0.3333, 1.0, 0.2302], ["N", 0.1667, 0.1667, 0.2302], ["N", 0.3333, 0.5, 0.2302], ["N", 0.5, 0.8333, 0.2302], ["N", 0.5, 0.3333, 0.2302], ["N", 0.6667, 0.6667, 0.2302], ["N", 0.8333, 1.0, 0.2302], ["N", 0.6667, 0.1667, 0.2302], ["N", 0.8333, 0.5, 0.2302], ["N", 0.0, 0.8333, 0.2302], ["N", 1.0, 0.3333, 0.2302], ["H", 0.3333, 1.0, 0.2515], ["H", 0.1667, 0.1667, 0.2515], ["H", 0.3333, 0.5, 0.2515], ["H", 0.5, 0.8333, 0.2515], ["H", 0.6667, 0.6667, 0.2515], ["H", 0.6667, 0.1667, 0.2515], ["H", 0.8333, 0.5, 0.2515], ["H", 0.0, 0.8333, 0.2515], ["H", 1.0, 0.3333, 0.2515], ["Y", 0.0457, 0.4166, 0.7637], ["O", 0.9632, 0.0331, 0.6257], ["O", 0.1008, 0.4826, 0.9163], ["O", 0.6916, 0.3525, 0.623], ["O", 0.8811, 0.0641, 0.9017], ["Y", 0.8727, 0.5434, 0.6417], ["Y", 0.4972, 0.8149, 0.9378], ["O", 0.892, 0.6932, 0.9597], ["O", 0.3999, 0.6814, 0.8472], ["O", 0.7439, 0.665, 0.7291], ["O", 0.0037, 0.9679, 0.8003], ["O", 0.5126, 0.0381, 0.7492], ["Y", 0.9877, 0.2655, 0.9301], ["O", 0.4994, 0.7743, 0.742], ["O", 0.1085, 0.1039, 0.7126], ["Y", 0.064, 0.1417, 0.866], ["Y", 0.8952, 0.8607, 0.7114], ["O", 0.9756, 0.7118, 0.8283], ["O", 0.6545, 0.8567, 0.7918], ["O", 0.0202, 0.551, 0.733], ["O", 0.7068, 0.5917, 0.8579], ["O", 0.8233, 0.2217, 0.7327], ["Y", 0.0515, 0.6174, 0.943], ["Y", 0.8739, 0.6082, 0.7546], ["N", 0.4308, 0.2993, 0.6901], ["Y", 0.333, 0.3358, 0.6482], ["O", 0.794, 0.9784, 0.6938], ["Y", 0.1354, 0.7398, 0.7041], ["O", 0.5002, 0.604, 0.9216], ["N", 0.3642, 0.8077, 0.6895], ["O", 0.7484, 0.6396, 0.7851], ["Hf", 0.9919, 0.4832, 0.8832], ["Y", 0.5687, 0.6816, 0.8768], ["Y", 0.1261, 0.4615, 0.6527], ["O", 0.9, 0.208, 0.7844], ["Y", 0.9264, 0.321, 0.8238], ["O", 0.2208, 0.2739, 0.8284], ["Y", 0.1231, 0.0295, 0.7599], ["O", 0.6152, 0.092, 0.8017], ["N", 0.9561, 0.2643, 0.6783], ["Hf", 0.1294, 0.9082, 0.8237], ["N", 0.8589, 0.7208, 0.6263], ["Hf", 0.8509, 0.0121, 0.794], ["O", 0.5358, 0.0302, 0.9574], ["O", 0.2728, 0.4368, 0.6846], ["Hf", 0.3627, 0.2993, 0.7992], ["O", 0.2795, 0.085, 0.8], ["O", 0.0489, 0.824, 0.7404], ["Hf", 0.6079, 0.4748, 0.7053], ["Hf", 0.2891, 0.3044, 0.7176], ["Hf", 0.2782, 0.4848, 0.8338], ["N", 0.3149, 0.1412, 0.631], ["Y", 0.5798, 0.6511, 0.767], ["O", 0.1349, 0.4737, 0.8051], ["Y", 0.5993, 0.3538, 0.8672], ["O", 0.9973, 0.4747, 0.6204], ["O", 0.7038, 0.4018, 0.7337], ["N", 0.9986, 0.1558, 0.9723], ["O", 0.9081, 0.0036, 0.7514], ["N", 0.5417, 0.3528, 0.9108], ["Hf", 0.9572, 0.1685, 0.7141], ["O", 0.5971, 0.636, 0.6828], ["Y", 0.7702, 0.5321, 0.8185], ["Y", 0.8059, 0.0797, 0.6523], ["Y", 0.0807, 0.9324, 0.6413], ["O", 0.4001, 0.4576, 0.8673], ["Y", 0.7026, 0.565, 0.9311], ["O", 0.8599, 0.4362, 0.7868], ["Y", 0.5409, 0.214, 0.6526], ["O", 0.8301, 0.4074, 0.8527], ["O", 0.6536, 0.8724, 0.6259], ["O", 0.7902, 0.7588, 0.904], ["Y", 0.6176, 0.2217, 0.9313], ["O", 0.4569, 0.4949, 0.7317], ["N", 0.539, 0.3194, 0.8169], ["O", 0.5018, 0.4908, 0.6233], ["O", 0.0276, 0.8335, 0.6817], ["O", 0.0229, 0.5634, 0.6759], ["N", 0.6888, 0.846, 0.9591], ["Y", 0.3772, 0.8435, 0.6426], ["O", 0.3065, 0.245, 0.7575], ["Y", 0.421, 0.6387, 0.7032], ["O", 0.5282, 0.0412, 0.624], ["Y", 0.5696, 0.9751, 0.7117], ["O", 0.6691, 0.3811, 0.9623], ["Y", 0.8721, 0.9223, 0.9339], ["O", 0.8869, 0.5629, 0.9076], ["N", 0.2646, 0.7516, 0.9656], ["Y", 0.3616, 0.3893, 0.9092], ["O", 0.8066, 0.2639, 0.9067], ["O", 0.1464, 0.2341, 0.9084], ["N", 0.5432, 0.8693, 0.8931], ["O", 0.1672, 0.3353, 0.6241], ["O", 0.8653, 0.0966, 0.8379], ["Hf", 0.4695, 0.1033, 0.8239], ["Y", 0.8537, 0.3781, 0.6999], ["O", 0.6492, 0.1294, 0.6779], ["Y", 0.7121, 0.0733, 0.8765], ["N", 0.3206, 0.89, 0.821], ["Y", 0.933, 0.7356, 0.8738], ["O", 0.9743, 0.4306, 0.9661], ["O", 0.3236, 0.6451, 0.6261], ["O", 0.7221, 0.4424, 0.6762], ["O", 0.0828, 0.3912, 0.8589], ["N", 0.0972, 0.9598, 0.8615], ["N", 0.528, 0.1124, 0.8638], ["O", 0.125, 0.3342, 0.7336], ["Y", 0.6896, 0.2371, 0.7649], ["O", 0.4099, 0.5073, 0.7989], ["Y", 0.6547, 0.6888, 0.6399], ["Y", 0.4736, 0.8856, 0.7823], ["Y", 0.3494, 0.8317, 0.865], ["O", 0.1836, 0.8228, 0.6243], ["O", 0.1215, 0.6858, 0.8775]]}, "structure_after_r2scan": {"lattice_angstrom": [[9.567, 5.524, 0.0], [-9.567, 5.524, 0.0], [0.0, 0.0, 47.917]], "sites_fractional": [["Ga", 0.9994, 0.5002, 0.5839], ["Ga", 0.1693, 0.8323, 0.5857], ["Ga", 0.9946, 0.0101, 0.5871], ["Ga", 0.167, 0.3324, 0.5859], ["Ga", 0.3294, 0.66, 0.5874], ["Ga", 0.3283, 0.16, 0.5907], ["Ga", 0.4973, 0.4955, 0.5844], ["Ga", 0.661, 0.8402, 0.5863], ["Ga", 0.5028, 0.0067, 0.5867], ["Ga", 0.667, 0.3387, 0.5855], ["Ga", 0.8369, 0.6794, 0.5875], ["Ga", 0.8342, 0.1713, 0.5769], ["N", 0.1671, 0.6656, 0.572], ["N", 0.335, 0.001, 0.5729], ["N", 0.1664, 0.1668, 0.5728], ["N", 0.3322, 0.4992, 0.5719], ["N", 0.4937, 0.8342, 0.573], ["N", 0.4959, 0.328, 0.5725], ["N", 0.6643, 0.672, 0.5733], ["N", 0.8276, 0.0004, 0.5712], ["N", 0.667, 0.1713, 0.5715], ["N", 0.8336, 0.5075, 0.5724], ["N", 0.0048, 0.8437, 0.5732], ["N", 0.003, 0.3349, 0.5707], ["Ga", 0.1678, 0.6675, 0.5316], ["Ga", 0.3333, 0.001, 0.5324], ["Ga", 0.1677, 0.1664, 0.5324], ["Ga", 0.3333, 0.5004, 0.5316], ["Ga", 0.4983, 0.833, 0.5322], ["Ga", 0.498, 0.3313, 0.5321], ["Ga", 0.6667, 0.6672, 0.5322], ["Ga", 0.833, 0.9976, 0.5304], ["Ga", 0.664, 0.167, 0.5305], ["Ga", 0.833, 0.5016, 0.5318], ["Ga", 0.0011, 0.8348, 0.5323], ["Ga", 0.0031, 0.3356, 0.53], ["N", 0.0, 0.5, 0.518], ["N", 0.1667, 0.8333, 0.518], ["N", 0.0, 0.0, 0.518], ["N", 0.1667, 0.3333, 0.518], ["N", 0.3333, 0.6667, 0.518], ["N", 0.3333, 0.1667, 0.518], ["N", 0.5, 0.5, 0.518], ["N", 0.6667, 0.8333, 0.518], ["N", 0.5, 0.0, 0.518], ["N", 0.6667, 0.3333, 0.518], ["N", 0.8333, 0.6667, 0.518], ["N", 0.8333, 0.1667, 0.518], ["Ga", 0.0, 0.5, 0.4771], ["Ga", 0.1667, 0.8333, 0.4771], ["Ga", 0.0, 0.0, 0.4771], ["Ga", 0.1667, 0.3333, 0.4771], ["Ga", 0.3333, 0.6667, 0.4771], ["Ga", 0.3333, 0.1667, 0.4771], ["Ga", 0.5, 0.5, 0.4771], ["Ga", 0.6667, 0.8333, 0.4771], ["Ga", 0.5, 0.0, 0.4771], ["Ga", 0.6667, 0.3333, 0.4771], ["Ga", 0.8333, 0.6667, 0.4771], ["Ga", 0.8333, 0.1667, 0.4771], ["N", 0.1667, 0.6667, 0.4638], ["N", 0.3333, 1.0, 0.4638], ["N", 0.1667, 0.1667, 0.4638], ["N", 0.3333, 0.5, 0.4638], ["N", 0.5, 0.8333, 0.4638], ["N", 0.5, 0.3333, 0.4638], ["N", 0.6667, 0.6667, 0.4638], ["N", 0.8333, 1.0, 0.4638], ["N", 0.6667, 0.1667, 0.4638], ["N", 0.8333, 0.5, 0.4638], ["N", 0.0, 0.8333, 0.4638], ["N", 1.0, 0.3333, 0.4638], ["Ga", 0.1667, 0.6667, 0.4229], ["Ga", 0.3333, 1.0, 0.4229], ["Ga", 0.1667, 0.1667, 0.4229], ["Ga", 0.3333, 0.5, 0.4229], ["Ga", 0.5, 0.8333, 0.4229], ["Ga", 0.5, 0.3333, 0.4229], ["Ga", 0.6667, 0.6667, 0.4229], ["Ga", 0.8333, 1.0, 0.4229], ["Ga", 0.6667, 0.1667, 0.4229], ["Ga", 0.8333, 0.5, 0.4229], ["Ga", 0.0, 0.8333, 0.4229], ["Ga", 1.0, 0.3333, 0.4229], ["N", 0.0, 0.5, 0.4096], ["N", 0.1667, 0.8333, 0.4096], ["N", 0.0, 0.0, 0.4096], ["N", 0.1667, 0.3333, 0.4096], ["N", 0.3333, 0.6667, 0.4096], ["N", 0.3333, 0.1667, 0.4096], ["N", 0.5, 0.5, 0.4096], ["N", 0.6667, 0.8333, 0.4096], ["N", 0.5, 0.0, 0.4096], ["N", 0.6667, 0.3333, 0.4096], ["N", 0.8333, 0.6667, 0.4096], ["N", 0.8333, 0.1667, 0.4096], ["Ga", 0.0, 0.5, 0.3687], ["Ga", 0.1667, 0.8333, 0.3687], ["Ga", 0.0, 0.0, 0.3687], ["Ga", 0.1667, 0.3333, 0.3687], ["Ga", 0.3333, 0.6667, 0.3687], ["Ga", 0.3333, 0.1667, 0.3687], ["Ga", 0.5, 0.5, 0.3687], ["Ga", 0.6667, 0.8333, 0.3687], ["Ga", 0.5, 0.0, 0.3687], ["Ga", 0.6667, 0.3333, 0.3687], ["Ga", 0.8333, 0.6667, 0.3687], ["Ga", 0.8333, 0.1667, 0.3687], ["N", 0.1667, 0.6667, 0.3554], ["N", 0.3333, 1.0, 0.3554], ["N", 0.1667, 0.1667, 0.3554], ["N", 0.3333, 0.5, 0.3554], ["N", 0.5, 0.8333, 0.3554], ["N", 0.5, 0.3333, 0.3554], ["N", 0.6667, 0.6667, 0.3554], ["N", 0.8333, 1.0, 0.3554], ["N", 0.6667, 0.1667, 0.3554], ["N", 0.8333, 0.5, 0.3554], ["N", 0.0, 0.8333, 0.3554], ["N", 1.0, 0.3333, 0.3554], ["H", 0.3333, 1.0, 0.3341], ["H", 0.1667, 0.1667, 0.3341], ["H", 0.3333, 0.5, 0.3341], ["H", 0.5, 0.8333, 0.3341], ["H", 0.6667, 0.6667, 0.3341], ["H", 0.6667, 0.1667, 0.3341], ["H", 0.8333, 0.5, 0.3341], ["H", 0.0, 0.8333, 0.3341], ["H", 1.0, 0.3333, 0.3341], ["Ga", 0.994, 0.4868, 0.0023], ["Ga", 0.181, 0.8211, 0.9963], ["Ga", 0.9984, 0.0128, 0.9999], ["Ga", 0.1438, 0.3109, 0.9984], ["Ga", 0.3169, 0.6739, 0.9969], ["Ga", 0.3364, 0.1624, 0.0077], ["Ga", 0.4975, 0.5003, 0.0055], ["Ga", 0.6665, 0.8315, 0.9969], ["Ga", 0.5108, 0.0034, 0.9953], ["Ga", 0.6765, 0.3395, 0.9982], ["Ga", 0.8469, 0.6731, 0.997], ["Ga", 0.8492, 0.1606, 0.0], ["N", 0.155, 0.6561, 0.0162], ["N", 0.3408, 0.997, 0.0116], ["N", 0.1737, 0.1667, 0.015], ["N", 0.3232, 0.4956, 0.008], ["N", 0.4967, 0.8307, 0.0115], ["N", 0.5025, 0.3333, 0.0135], ["N", 0.6704, 0.6639, 0.0119], ["N", 0.826, 0.9881, 0.0157], ["N", 0.6771, 0.1697, 0.0108], ["N", 0.8345, 0.5044, 0.0136], ["N", 0.0139, 0.8443, 0.0099], ["N", 0.9996, 0.3281, 0.0168], ["Ga", 0.165, 0.6653, 0.0551], ["Ga", 0.3341, 0.9957, 0.0539], ["Ga", 0.1654, 0.1666, 0.0554], ["Ga", 0.329, 0.5, 0.0533], ["Ga", 0.5003, 0.8334, 0.0524], ["Ga", 0.5025, 0.334, 0.0553], ["Ga", 0.6705, 0.6697, 0.0536], ["Ga", 0.8318, 0.9986, 0.0549], ["Ga", 0.6686, 0.1665, 0.0525], ["Ga", 0.8339, 0.5015, 0.0538], ["Ga", 0.0029, 0.8352, 0.0522], ["Ga", 0.9992, 0.3329, 0.0557], ["N", 0.0, 0.5, 0.0676], ["N", 0.1667, 0.8333, 0.0676], ["N", 0.0, 0.0, 0.0676], ["N", 0.1667, 0.3333, 0.0676], ["N", 0.3333, 0.6667, 0.0676], ["N", 0.3333, 0.1667, 0.0676], ["N", 0.5, 0.5, 0.0676], ["N", 0.6667, 0.8333, 0.0676], ["N", 0.5, 0.0, 0.0676], ["N", 0.6667, 0.3333, 0.0676], ["N", 0.8333, 0.6667, 0.0676], ["N", 0.8333, 0.1667, 0.0676], ["Ga", 0.0, 0.5, 0.1084], ["Ga", 0.1667, 0.8333, 0.1084], ["Ga", 0.0, 0.0, 0.1084], ["Ga", 0.1667, 0.3333, 0.1084], ["Ga", 0.3333, 0.6667, 0.1084], ["Ga", 0.3333, 0.1667, 0.1084], ["Ga", 0.5, 0.5, 0.1084], ["Ga", 0.6667, 0.8333, 0.1084], ["Ga", 0.5, 0.0, 0.1084], ["Ga", 0.6667, 0.3333, 0.1084], ["Ga", 0.8333, 0.6667, 0.1084], ["Ga", 0.8333, 0.1667, 0.1084], ["N", 0.1667, 0.6667, 0.1218], ["N", 0.3333, 1.0, 0.1218], ["N", 0.1667, 0.1667, 0.1218], ["N", 0.3333, 0.5, 0.1218], ["N", 0.5, 0.8333, 0.1218], ["N", 0.5, 0.3333, 0.1218], ["N", 0.6667, 0.6667, 0.1218], ["N", 0.8333, 1.0, 0.1218], ["N", 0.6667, 0.1667, 0.1218], ["N", 0.8333, 0.5, 0.1218], ["N", 0.0, 0.8333, 0.1218], ["N", 1.0, 0.3333, 0.1218], ["Ga", 0.1667, 0.6667, 0.1626], ["Ga", 0.3333, 1.0, 0.1626], ["Ga", 0.1667, 0.1667, 0.1626], ["Ga", 0.3333, 0.5, 0.1626], ["Ga", 0.5, 0.8333, 0.1626], ["Ga", 0.5, 0.3333, 0.1626], ["Ga", 0.6667, 0.6667, 0.1626], ["Ga", 0.8333, 1.0, 0.1626], ["Ga", 0.6667, 0.1667, 0.1626], ["Ga", 0.8333, 0.5, 0.1626], ["Ga", 0.0, 0.8333, 0.1626], ["Ga", 1.0, 0.3333, 0.1626], ["N", 0.0, 0.5, 0.176], ["N", 0.1667, 0.8333, 0.176], ["N", 0.0, 0.0, 0.176], ["N", 0.1667, 0.3333, 0.176], ["N", 0.3333, 0.6667, 0.176], ["N", 0.3333, 0.1667, 0.176], ["N", 0.5, 0.5, 0.176], ["N", 0.6667, 0.8333, 0.176], ["N", 0.5, 0.0, 0.176], ["N", 0.6667, 0.3333, 0.176], ["N", 0.8333, 0.6667, 0.176], ["N", 0.8333, 0.1667, 0.176], ["Ga", 0.0, 0.5, 0.2168], ["Ga", 0.1667, 0.8333, 0.2168], ["Ga", 0.0, 0.0, 0.2168], ["Ga", 0.1667, 0.3333, 0.2168], ["Ga", 0.3333, 0.6667, 0.2168], ["Ga", 0.3333, 0.1667, 0.2168], ["Ga", 0.5, 0.5, 0.2168], ["Ga", 0.6667, 0.8333, 0.2168], ["Ga", 0.5, 0.0, 0.2168], ["Ga", 0.6667, 0.3333, 0.2168], ["Ga", 0.8333, 0.6667, 0.2168], ["Ga", 0.8333, 0.1667, 0.2168], ["N", 0.1667, 0.6667, 0.2302], ["N", 0.3333, 1.0, 0.2302], ["N", 0.1667, 0.1667, 0.2302], ["N", 0.3333, 0.5, 0.2302], ["N", 0.5, 0.8333, 0.2302], ["N", 0.5, 0.3333, 0.2302], ["N", 0.6667, 0.6667, 0.2302], ["N", 0.8333, 1.0, 0.2302], ["N", 0.6667, 0.1667, 0.2302], ["N", 0.8333, 0.5, 0.2302], ["N", 0.0, 0.8333, 0.2302], ["N", 1.0, 0.3333, 0.2302], ["H", 0.3333, 1.0, 0.2515], ["H", 0.1667, 0.1667, 0.2515], ["H", 0.3333, 0.5, 0.2515], ["H", 0.5, 0.8333, 0.2515], ["H", 0.6667, 0.6667, 0.2515], ["H", 0.6667, 0.1667, 0.2515], ["H", 0.8333, 0.5, 0.2515], ["H", 0.0, 0.8333, 0.2515], ["H", 1.0, 0.3333, 0.2515], ["Y", 0.0168, 0.3913, 0.7642], ["O", 0.9629, 0.0233, 0.6247], ["O", 0.0834, 0.4575, 0.9161], ["O", 0.6802, 0.3389, 0.6235], ["O", 0.8537, 0.0477, 0.9017], ["Y", 0.8566, 0.5276, 0.6431], ["Y", 0.4834, 0.8076, 0.9375], ["O", 0.8853, 0.6926, 0.9589], ["O", 0.3624, 0.6486, 0.8502], ["O", 0.7144, 0.6424, 0.7303], ["O", 0.974, 0.944, 0.8013], ["O", 0.4853, 0.0129, 0.7522], ["Y", 0.9649, 0.2449, 0.9306], ["O", 0.4641, 0.7454, 0.7442], ["O", 0.0765, 0.079, 0.7125], ["Y", 0.0354, 0.1193, 0.8671], ["Y", 0.8676, 0.8384, 0.7127], ["O", 0.9496, 0.6901, 0.8291], ["O", 0.626, 0.8324, 0.7929], ["O", 0.9917, 0.5289, 0.7342], ["O", 0.6744, 0.5685, 0.8586], ["O", 0.795, 0.1997, 0.7337], ["Y", 0.0459, 0.6103, 0.9399], ["Y", 0.8448, 0.5861, 0.7562], ["N", 0.4057, 0.2767, 0.6907], ["Y", 0.3278, 0.3334, 0.6482], ["O", 0.7606, 0.9522, 0.6943], ["Y", 0.1087, 0.7178, 0.7054], ["O", 0.4674, 0.6001, 0.9222], ["N", 0.3359, 0.7822, 0.6913], ["O", 0.7165, 0.6111, 0.7865], ["Hf", 0.9547, 0.4483, 0.8844], ["Y", 0.5415, 0.6648, 0.8782], ["Y", 0.0959, 0.4299, 0.6545], ["O", 0.8707, 0.1835, 0.785], ["Y", 0.8977, 0.2976, 0.8242], ["O", 0.1944, 0.2481, 0.83], ["Y", 0.0929, 0.0049, 0.7611], ["O", 0.5898, 0.0711, 0.8049], ["N", 0.9193, 0.2393, 0.6782], ["Hf", 0.1015, 0.8869, 0.8253], ["N", 0.8481, 0.7065, 0.6265], ["Hf", 0.8218, 0.9883, 0.7951], ["O", 0.5296, 0.0304, 0.9571], ["O", 0.2459, 0.4124, 0.6851], ["Hf", 0.3317, 0.2723, 0.7992], ["O", 0.2501, 0.0599, 0.8008], ["O", 0.0199, 0.801, 0.7411], ["Hf", 0.5801, 0.4516, 0.7067], ["Hf", 0.2587, 0.2779, 0.7175], ["Hf", 0.2469, 0.456, 0.8345], ["N", 0.3173, 0.1428, 0.6302], ["Y", 0.549, 0.6249, 0.7683], ["O", 0.1069, 0.4479, 0.8059], ["Y", 0.5294, 0.34, 0.8676], ["O", 0.9873, 0.4682, 0.6211], ["O", 0.6773, 0.38, 0.7351], ["N", 0.9939, 0.1536, 0.9729], ["O", 0.8781, 0.9794, 0.752], ["N", 0.5072, 0.3441, 0.9136], ["Hf", 0.9244, 0.1434, 0.7142], ["O", 0.5643, 0.6071, 0.6831], ["Y", 0.7419, 0.5047, 0.82], ["Y", 0.7529, 0.0547, 0.6538], ["Y", 0.0585, 0.9137, 0.6424], ["O", 0.3759, 0.4282, 0.8696], ["Y", 0.6853, 0.549, 0.9321], ["O", 0.833, 0.412, 0.7876], ["Y", 0.5245, 0.2026, 0.6532], ["O", 0.813, 0.3949, 0.8525], ["O", 0.6538, 0.8609, 0.6253], ["O", 0.7622, 0.7374, 0.9041], ["Y", 0.5953, 0.2123, 0.9288], ["O", 0.4271, 0.4685, 0.7324], ["N", 0.5097, 0.2973, 0.8164], ["O", 0.4978, 0.4873, 0.6229], ["O", 0.9959, 0.8052, 0.6822], ["O", 0.0014, 0.5406, 0.6775], ["N", 0.6795, 0.8384, 0.9586], ["Y", 0.36, 0.8336, 0.6446], ["O", 0.2738, 0.219, 0.7577], ["Y", 0.3909, 0.6132, 0.7046], ["O", 0.5303, 0.0273, 0.6252], ["Y", 0.5368, 0.9463, 0.7146], ["O", 0.6599, 0.3692, 0.9617], ["Y", 0.8575, 0.9056, 0.9323], ["O", 0.8554, 0.5359, 0.9093], ["N", 0.2575, 0.7484, 0.9649], ["Y", 0.3271, 0.3815, 0.9128], ["O", 0.7916, 0.2551, 0.906], ["O", 0.1202, 0.2065, 0.9098], ["N", 0.5191, 0.8564, 0.8926], ["O", 0.1637, 0.333, 0.6238], ["O", 0.837, 0.0728, 0.8383], ["Hf", 0.4434, 0.0844, 0.8265], ["Y", 0.8307, 0.3635, 0.7023], ["O", 0.603, 0.0898, 0.6791], ["Y", 0.6848, 0.0583, 0.8759], ["N", 0.2958, 0.8693, 0.8237], ["Y", 0.904, 0.7069, 0.8744], ["O", 0.9695, 0.4313, 0.9658], ["O", 0.3232, 0.6469, 0.6261], ["O", 0.6992, 0.4243, 0.6774], ["O", 0.0519, 0.3618, 0.8598], ["N", 0.0647, 0.9334, 0.863], ["N", 0.5049, 0.1106, 0.8664], ["O", 0.0932, 0.3107, 0.7329], ["Y", 0.6603, 0.214, 0.7668], ["O", 0.3782, 0.4809, 0.8002], ["Y", 0.6456, 0.6781, 0.6416], ["Y", 0.4456, 0.8623, 0.7854], ["Y", 0.314, 0.8024, 0.867], ["O", 0.1753, 0.8201, 0.6246], ["O", 0.0904, 0.6614, 0.8829]]}, "definitions": "The barrier for holes is the channel's valence edge less the insulator's, and that for electrons is the insulator's conduction edge less the channel's. By our own rule, the glass's valence edge passes over one filled level for every 20 anions, which in oxides usually puts it 0.2 to 0.7 eV under the highest, and with nitrogen can put it further. Its conduction edge passes over up to as many empty levels that are spread over fewer than ten atoms.", "run_times": ["r²SCAN and HSE06 on the channel's crystal (4 atoms): 11 s on 16 vCPUs (Intel Xeon).", "melt, quench and vibrations of the glass with PET-MAD, 6 runs (98 atoms): 1,075 to 2,296 s each on 4 vCPUs (AMD EPYC, Intel Xeon).", "r²SCAN relaxation of the glass in the DFT code, 6 runs (98 atoms): 139 to 633 s each on 16 vCPUs (Intel Xeon).", "levels of the glass in the DFT code, once with HSE06 and twice with dielectric-dependent PBE0, 6 runs (98 atoms): 383 to 895 s each on 16 vCPUs (Intel Xeon).", "melt and quench of the insulator on the channel with PET-MAD, 10 runs (282 atoms): 648 to 1,760 s each on 16 vCPUs (AMD EPYC, Intel Xeon).", "r²SCAN relaxation of the stack in the DFT code, 10 runs (372 atoms): 588 to 2,062 s each on 16 vCPUs (Intel Xeon)."]}